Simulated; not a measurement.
{"formula": "KCrF3", "space_group": "C2/m", "property": "effective masses", "method": {"name": "r²SCAN+U without spin–orbit coupling or phonons, as the bare bands' conductivity masses, averaged over each edge's carriers at 300 K", "program": "The DFT code and BoltzTraP2 26.3.1"}, "notes": ["A carrier's mass is the harmonic mean over directions.", "The distance to the next band is the least at one k-point, among the states within 0.1 eV of the edge.", "The moments are held in their order, which a real crystal may have lost at 300 K. Another order, even of nearly the same energy, can halve or double a heavy mass.", "These masses can depend strongly on the U, and with the same U two codes differed by a quarter in one of our tests. Real carriers in such a crystal may hop as small polarons, which are left out.", "The remaining notes are on the crystal's structure and ground state.", "In our tests on five chlorides and bromides, the gap in r²SCAN with a U was up to 1.5 eV too narrow. We have tested no fluoride, whose gap may be several eV too narrow.", "r²SCAN+U can choose the wrong magnetic order, or give one to a crystal that really has none."], "caution": "Some of these results are doubtful; see the notes after them.", "values": {"electron_mass_mₑ": 3.7, "electron_masses_by_direction_mₑ": {"along a": 1.5, "normal to the ab plane": 13, "along b": 14}, "electron_density_of_states_mass_mₑ": 7.8, "effective_density_of_conduction_states_at_300_K_per_cm3": 5.5e+20, "distance_to_the_next_conduction_band_of_its_spin_eV": 0.02, "hole_mass_mₑ": 6.9, "hole_masses_by_direction_mₑ": {"normal to the ab plane": 4.5, "along b": 5.3, "along a": 42}, "hole_density_of_states_mass_mₑ": 13, "effective_density_of_valence_states_at_300_K_per_cm3": 1.1e+21, "distance_to_the_next_valence_band_of_its_spin_eV": 0.09}, "structure": {"cell": {"a": 7.893, "b": 8.657, "c": 5.813, "beta": 132.88}, "sites": [["K", "4g", 0, 0.2477, 0], ["Cr", "2c", 0, 0, 0.5], ["Cr", "2d", 0, 0.5, 0.5], ["F", "4h", 0, 0.2278, 0.5], ["F", "4i", 0.2071, 0, 0.4138], ["F", "4i", 0.3127, 0, 0.0447]], "relaxed_in": "r²SCAN+U (U = 1 eV on Cr)", "starting_structure": "a measured one from the Crystallography Open Database"}, "ground_state": {"method": "r²SCAN+U", "program": "dft", "energy_above_hull_meV_per_atom": 43, "magnetic_order": "antiferromagnetic"}, "notes_on_the_results": {"notes": ["The gap of these bands, 2.10 eV, is well under HSE06's, 3.71, but HSE06 can overstate the gaps of such compounds, so either may be the nearer.", "The magnetic cell is twice as large as the crystal's primitive cell. That folds the bands, so the next band can be the same one, brought from another wavevector.", "The remaining notes are on the crystal's structure and ground state.", "The lowest calculated mixture of competing phases rests on the fitted energy of Cr, with which that metal's compounds are usually off by 0.1 eV for each of its atoms, and seldom by over 0.3. Alloys and other metal-rich compounds of Cr are left out in r²SCAN+U, and one of them might lower the mixture."], "on_the_method": {"known_error": "We have no test on magnets or on bands as narrow as its electrons' and holes', whose masses depend strongly on the functional and the U, and whose real carriers often hop as small polarons."}}, "run_times": {"this_property": ["r²SCAN+U single point with band energies, 6 runs (20 atoms, 144 k-points, spin-polarised): from 16 s (bands at 1 k-point) to 48 s (bands at 320 k-points) on 16 vCPUs (AMD EPYC), summing to 3.6 min.", "BoltzTraP2, band interpolation and Boltzmann transport (20 atoms, 8 bands, 580 irreducible k-points): 5 s on 4 vCPUs (Intel Xeon).", "Together these used 57 vCPU-minutes."]}}